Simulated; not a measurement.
{"formula": "Bi2Se3", "space_group": "P2_1/m", "property": "orbital make-up of the electronic states", "method": {"name": "r²SCAN+rVV10, with Löwdin's projections of the states", "program": "our DFT code", "known_error": "In our tests on 61 crystals, our DFT code and VASP agreed within 0.05 eV on a centre and 1 point on a share nine times in ten, but another choice of orbitals often changes a share by 10 to 60% of itself, and typically moves a centre by 0.1 eV, or by 0.3 for an early metal's d and 0.7 for a metal's p."}, "notes": ["Our DFT code projects the states on free atoms' orbitals, made orthogonal by Löwdin's method, and our own script averages over energy, so counts and shares are approximate.", "A shell's centre is the mean energy of the middle 80% of its filled states, over all its element's atoms, and its marks are the means around their 10% and 90% points. Its count includes its share of the bonds, so a formally empty shell has one too.", "Energies are from the valence-band top, and states are counted down to −17 eV. A shell may have gaps between its marks, so its centre is a mean and needn't be a level. Weight in a distant band can pull a mark far out, and the centre too.", "The shares of the highest filled and the lowest empty state are means over any states that are degenerate with them. Those within 0.3 eV can differ, since a flatter band nearby can outweigh that state.", "The rest of the states lies in shells that aren't named, such as most elements' outer s, or in no orbital, as between the atoms.", "These states are calculated without spin–orbit coupling, which would split Bi 6p and Se 4p, and could mix or swap the make-up of the band edges.", "The remaining notes are on the crystal's structure and ground state.", "Without spin–orbit coupling, the gap in r²SCAN+rVV10 of a compound of Pb, Bi or Po can be far wider than the real one, as it is in PbTe and Bi₂Te₃.", "With spin–orbit coupling a gap in r²SCAN+rVV10 is usually too narrow, so it needn't be nearer the real one than the gap without."], "structure": {"cell": {"a": 7.2, "b": 4.139, "c": 10.261, "beta": 88.39}, "sites": [["Bi", "2e", 0.0953, 0.25, 0.1455], ["Bi", "2e", 0.747, 0.25, 0.5175], ["Se", "2e", 0.0756, 0.25, 0.6666], ["Se", "2e", 0.4246, 0.25, 0.329], ["Se", "2e", 0.752, 0.25, 0.0148]], "relaxed_in": "r²SCAN+rVV10", "starting_structure": "a calculated one from the Alexandria database"}, "values": {"filled_shells": {"Bi 6s": {"electrons_per_atom": 2.0, "centre_eV": -10.12, "lower_mark_eV": -13.4, "upper_mark_eV": -3.5}, "Bi 6p": {"electrons_per_atom": 2.3, "centre_eV": null, "lower_mark_eV": null, "upper_mark_eV": -1.7}, "Se 4p": {"electrons_per_atom": 4.5, "centre_eV": -2.04, "lower_mark_eV": -4.7, "upper_mark_eV": -0.5}}, "shares_within_0.3_eV_of_the_valence_band_top_percent": {"Se 4p": 83, "Bi 6s": 12, "Bi 6p": 3, "the rest": 2}, "shares_within_0.3_eV_of_the_conduction_band_bottom_percent": {"Bi 6p": 69, "Se 4p": 13, "Bi 6s": 1, "the rest": 18}, "shares_of_the_highest_filled_state_percent": {"Se 4p": 83, "Bi 6s": 15, "the rest": 2}, "shares_of_the_lowest_empty_state_percent": {"Bi 6p": 73, "Se 4p": 7, "the rest": 20}}, "ground_state": {"method": "r²SCAN+rVV10", "program": "our DFT code", "energy_above_hull_meV_per_atom": 13, "magnetic_order": "none"}, "notes_on_the_results": {"notes": ["Part of Bi 6p lies far down, among the s bands, which pull its lower mark down to −10.8 eV, and can pull its centre too, which comes out at −3.73 eV, so neither is given as a value.", "The remaining notes are on the crystal's structure and ground state.", "The crystal lies 13 meV per atom above another structure of this formula, a measured one (COD 9011965) in space group R-3m."]}, "run_times": {"this_property": ["Our DFT code, r²SCAN+rVV10 single point with density of states (10 atoms, 72 k-points, 672-point k-mesh for the density of states): 41 s on 16 vCPUs (AMD EPYC)."]}}